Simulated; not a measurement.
{"title": "The residual resistivity of Ta (bcc) with Si on sites of Ta, 3.0 for each 100 of all its sites", "composition, at.%": {"Ta": 97.0, "Si": 3.0}, "the perfect crystal": "Ta (bcc), Im-3m (229)", "series": ["The residual resistivity of Ta (bcc) with Si on sites of Ta", "The residual resistivity of Ta (bcc) with defects, about 3 for each 100 of all the crystal's sites", "The residual resistivity of metals with Si on sites of the host, about 3 for each 100 of all the crystal's sites"], "method": "The Kubo–Greenwood formula, summed by our own script on the levels and velocities of plane-wave PAW DFT in VASP 6.6.1, in r²SCAN, PBEsol and LDA, all on structures that PBEsol relaxed at 400 eV on 2×2×2 k-points. Each method has one self-consistent run on each cell, on 8 other inequivalent k-points, at 400 eV, with a Gaussian smearing of 0.1 eV and the PBE PAW datasets Si and Ta. The runs have no spin, and no moments were tried. A periodic cell conducts perfectly by itself, so each one's conductivity, as a mean over directions, was summed with an added scattering rate η of 0.1 to 0.5 eV (a Lorentzian's half width), and fitted to 1/(ρ + aη) + cη. The result is the cells' mean ρ, and the extrapolation is our own. The atoms are at rest, so it leaves out phonons, as well as grain boundaries, surfaces, spin–orbit coupling and localisation beyond the cell.", "structures found by": "Three supercells of different shapes each had 200 Ta sites. In each, 6 random Ta atoms were replaced by Si. Each cell was shaken and relaxed on the learned potential PET-MAD, and PBEsol then relaxed its atoms and its cell. The disorder is frozen in, and wasn't annealed. We didn't calculate whether the crystal would hold so much, or would hold it in this form, so a real film may instead have other defects, clusters or a second phase.", "our tests": "We compared about 680 of our results with about 3 defects for each 100 sites, in PBEsol, with the dilute limit by another method and program, which they needn't match exactly. In hosts with ample carriers, about 530 defects with no spin gave a median of 0.99 times that limit, with four fifths between 0.78 and 1.22 times, and all between 0.3 and 2.5. Another 70 weak scatterers, whose limit is under 5 µΩ·cm, gave 0.8 to 2.3 times, and 34 that were run with spin 0.2 to 1.9. In semimetals and other hosts with few carriers, 46 gave 0.1 to 3.3 times. That leaves out the cases that we call unresolved and ten whose guests lay in another place, and no larger amount was compared. The functionals share these errors, so their spread is no bound on them.", "lab check": "This method narrowly passed its lab check on crystals. r²SCAN (or PBEsol, for three with moments) was off by a factor of 1.32 on average, where our limit for passing is 1.35, against the measured residual resistivities of 21 crystals with 2 to 26% of vacancies or solutes. It gave 0.6 to 1.3 times the measured value, but 3.5 times for one nitride whose perfect crystal is unstable. It put in the right order all ten pairs that differ only in amount, and whose measured values differ by over 20%. None had interstitials or exchanged atoms, and none was of NiAl, TiN, Ru, Mo, Rh or Ir.", "results": {"r²SCAN": {"the residual resistivity, in µΩ·cm": 15.5, "the same from each cell alone, µΩ·cm": [15.4, 17.2, 13.7], "the same from η of 0.2 to 0.6 eV, µΩ·cm": 15.9, "the same for the perfect crystal, which should give zero, µΩ·cm": 0.0, "states at the Fermi level, per eV and atom": 1.1, "the perfect crystal's states there": 1.2}, "PBEsol": {"the residual resistivity, in µΩ·cm": 15.6, "the same from each cell alone, µΩ·cm": [15.9, 17.3, 13.5], "the same from η of 0.2 to 0.6 eV, µΩ·cm": 16.0, "the same for the perfect crystal, which should give zero, µΩ·cm": 0.0, "states at the Fermi level, per eV and atom": 1.2, "the perfect crystal's states there": 1.3}, "LDA": {"the residual resistivity, in µΩ·cm": 15.6, "the same from each cell alone, µΩ·cm": [16.3, 17.2, 13.3], "the same from η of 0.2 to 0.6 eV, µΩ·cm": 16.0, "the same for the perfect crystal, which should give zero, µΩ·cm": 0.0, "states at the Fermi level, per eV and atom": 1.2, "the perfect crystal's states there": 1.3}}, "the methods' range, as % of their mean": 1, "the resistivity over the number of defects for each 100 of all the sites, µΩ·cm": {"r²SCAN": 5.2, "PBEsol": 5.2, "LDA": 5.2}, "each element's rough share of the states at the Fermi level within the atoms' spheres, in r²SCAN, %": {"Ta": 100, "Si": 0}, "the relaxed cells, in PBEsol": {"density, g/cm³": 16.8, "the perfect crystal's density, g/cm³": 17.1, "swelling over the perfect crystal with as many sites, % by volume (unsure by 0.5 points or more)": -0.7, "the largest principal strain of any cell against the perfect crystal, at equal volumes, % (unsure by up to 2 points)": 0.3, "rms move of the atoms from their sites, Å": 0.04, "shortest and typical distance from an atom of the first element to the nearest of the second, Å": {"Si–Si": [3.21, 4.75], "Si–Ta": [2.69, 2.77], "Ta–Ta": [2.77, 2.81]}}, "the first cell": {"vectors, Å": [[-3.262, -6.523, -13.057], [3.243, -13.064, 6.543], [-14.692, -1.656, 4.911]], "atoms, Å": [["Si", -8.2, -11.41, -4.9], ["Si", -9.78, -16.34, 0.0], ["Si", -4.95, -11.44, 1.64], ["Si", -13.02, -6.52, 3.25], ["Si", -9.94, -3.43, 3.43], ["Si", -8.06, -1.53, 1.54], ["Ta", -9.78, -19.62, -3.27], ["Ta", -8.17, -18.0, -4.87], ["Ta", -6.56, -16.32, -6.53], ["Ta", -6.56, -19.62, -3.25], ["Ta", -4.91, -17.95, -4.89], ["Ta", -3.27, -16.32, -6.52], ["Ta", -1.64, -14.7, -8.14], ["Ta", -1.64, -17.96, -4.89], ["Ta", -14.7, -14.72, -4.87], ["Ta", -13.05, -13.09, -6.49], ["Ta", -14.68, -17.99, -1.6], ["Ta", -13.06, -16.35, -3.24], ["Ta", -11.42, -14.71, -4.86], ["Ta", -9.8, -13.07, -6.51], ["Ta", -8.19, -11.43, -8.15], ["Ta", -6.55, -9.79, -9.78], ["Ta", -4.89, -8.16, -11.42], ["Ta", -13.07, -19.61, 0.03], ["Ta", -11.42, -17.98, -1.61], ["Ta", -9.8, -16.34, -3.24], ["Ta", -8.18, -14.68, -4.87], ["Ta", -6.56, -13.05, -6.52], ["Ta", -4.92, -11.43, -8.16], ["Ta", -3.28, -9.8, -9.79], ["Ta", -8.19, -17.99, -1.62], ["Ta", -6.56, -16.33, -3.26], ["Ta", -4.92, -14.69, -4.88], ["Ta", -3.29, -13.06, -6.51], ["Ta", -1.64, -11.43, -8.12], ["Ta", -4.93, -17.95, -1.61], ["Ta", -3.29, -16.32, -3.25], ["Ta", -1.66, -14.69, -4.88], ["Ta", 0.0, -16.32, -3.25], ["Ta", -16.33, -9.82, -6.5], ["Ta", -14.67, -8.18, -8.16], ["Ta", -14.7, -11.45, -4.87], ["Ta", -13.05, -9.83, -6.52], ["Ta", -11.47, -8.2, -8.19], ["Ta", -14.68, -14.72, -1.6], ["Ta", -13.06, -13.07, -3.24], ["Ta", -11.41, -11.44, -4.89], ["Ta", -9.82, -9.8, -6.54], ["Ta", -8.2, -8.17, -8.17], ["Ta", -6.55, -6.53, -9.8], ["Ta", -13.05, -16.35, 0.02], ["Ta", -11.42, -14.72, -1.6], ["Ta", -9.79, -13.06, -3.25], ["Ta", -6.56, -9.8, -6.52], ["Ta", -4.91, -8.16, -8.16], ["Ta", -3.26, -6.53, -9.79], ["Ta", -11.42, -17.97, 1.64], ["Ta", -8.19, -14.71, -1.63], ["Ta", -6.55, -13.04, -3.26], ["Ta", -4.93, -11.43, -4.9], ["Ta", -3.29, -9.79, -6.51], ["Ta", -16.32, -9.81, -3.24], ["Ta", -8.19, -17.97, 1.64], ["Ta", -6.58, -16.33, 0.01], ["Ta", -4.93, -14.7, -1.62], ["Ta", -3.3, -13.06, -3.24], ["Ta", -1.63, -11.43, -4.88], ["Ta", -3.28, -16.32, 0.02], ["Ta", -1.65, -14.7, -1.63], ["Ta", 0.0, -13.07, -3.25], ["Ta", -0.01, -16.33, 0.02], ["Ta", -14.68, -8.18, -4.9], ["Ta", -13.05, -6.55, -6.54], ["Ta", -14.69, -11.44, -1.6], ["Ta", -13.04, -9.81, -3.23], ["Ta", -11.44, -8.18, -4.9], ["Ta", -9.8, -6.55, -6.53], ["Ta", -13.06, -13.08, 0.03], ["Ta", -11.42, -11.45, -1.6], ["Ta", -9.81, -9.81, -3.25], ["Ta", -8.18, -8.19, -4.89], ["Ta", -6.55, -6.54, -6.52], ["Ta", -4.91, -4.9, -8.15], ["Ta", -13.06, -16.35, 3.3], ["Ta", -11.42, -14.73, 1.65], ["Ta", -9.79, -13.08, 0.02], ["Ta", -8.18, -11.44, -1.62], ["Ta", -6.55, -9.82, -3.25], ["Ta", -4.92, -8.17, -4.89], ["Ta", -3.27, -6.53, -6.52], ["Ta", -9.8, -16.35, 3.28], ["Ta", -8.17, -14.71, 1.64], ["Ta", -6.56, -13.06, 0.0], ["Ta", -4.92, -11.43, -1.61], ["Ta", -3.29, -9.8, -3.25], ["Ta", -1.65, -8.17, -4.89], ["Ta", -6.55, -16.32, 3.28], ["Ta", -4.94, -14.68, 1.63], ["Ta", -3.3, -13.05, 0.02], ["Ta", -1.65, -11.43, -1.62], ["Ta", -14.7, -11.44, 1.67], ["Ta", -1.66, -14.69, 1.65], ["Ta", -0.02, -13.06, 0.01], ["Ta", 1.62, -14.69, 1.65], ["Ta", -16.32, -6.55, -3.25], ["Ta", -14.68, -8.17, -1.6], ["Ta", -13.05, -6.54, -3.27], ["Ta", -13.06, -9.81, 0.03], ["Ta", -11.43, -8.16, -1.59], ["Ta", -9.79, -6.56, -3.25], ["Ta", -8.19, -4.9, -4.9], ["Ta", -13.07, -13.09, 3.3], ["Ta", -11.44, -11.45, 1.66], ["Ta", -9.78, -9.8, 0.01], ["Ta", -8.18, -8.16, -1.62], ["Ta", -6.56, -6.54, -3.26], ["Ta", -4.91, -4.9, -4.89], ["Ta", -11.42, -14.72, 4.91], ["Ta", -9.78, -13.08, 3.28], ["Ta", -8.15, -11.45, 1.66], ["Ta", -6.55, -9.8, 0.01], ["Ta", -4.91, -8.16, -1.61], ["Ta", -3.27, -6.53, -3.25], ["Ta", -1.62, -4.89, -4.88], ["Ta", -9.78, -16.34, 6.58], ["Ta", -8.17, -14.72, 4.94], ["Ta", -6.53, -13.06, 3.29], ["Ta", -3.3, -9.81, 0.02], ["Ta", -1.64, -8.16, -1.63], ["Ta", -4.91, -14.68, 4.92], ["Ta", -3.3, -13.05, 3.26], ["Ta", -1.65, -11.43, 1.64], ["Ta", -0.01, -9.79, 0.01], ["Ta", -1.65, -14.7, 4.9], ["Ta", -0.02, -13.07, 3.27], ["Ta", -13.04, -13.1, 6.55], ["Ta", -14.67, -4.92, -1.61], ["Ta", -14.69, -8.17, 1.67], ["Ta", -13.06, -6.55, 0.03], ["Ta", -11.43, -4.91, -1.63], ["Ta", -13.07, -9.81, 3.28], ["Ta", -11.42, -8.16, 1.66], ["Ta", -9.8, -6.51, 0.02], ["Ta", -8.17, -4.89, -1.61], ["Ta", -6.55, -3.25, -3.26], ["Ta", -11.43, -11.45, 4.92], ["Ta", -9.8, -9.82, 3.28], ["Ta", -8.19, -8.15, 1.66], ["Ta", -6.55, -6.53, 0.01], ["Ta", -4.93, -4.91, -1.64], ["Ta", -3.26, -3.27, -3.26], ["Ta", -11.41, -14.75, 8.2], ["Ta", -9.79, -13.09, 6.56], ["Ta", -8.18, -11.44, 4.91], ["Ta", -6.55, -9.8, 3.28], ["Ta", -4.93, -8.16, 1.64], ["Ta", -3.28, -6.54, 0.01], ["Ta", -1.64, -4.9, -1.62], ["Ta", -8.13, -14.76, 8.23], ["Ta", -6.55, -13.09, 6.56], ["Ta", -4.92, -11.43, 4.89], ["Ta", -3.3, -9.8, 3.26], ["Ta", -1.66, -8.17, 1.64], ["Ta", 0.0, -6.52, 0.0], ["Ta", -3.26, -13.03, 6.49], ["Ta", -1.64, -11.41, 4.88], ["Ta", -0.02, -9.8, 3.27], ["Ta", -0.02, -13.07, 6.54], ["Ta", 1.63, -11.45, 4.91], ["Ta", -14.67, -4.92, 1.66], ["Ta", -11.4, -4.89, 1.63], ["Ta", -9.75, -3.23, 0.01], ["Ta", -13.07, -9.83, 6.55], ["Ta", -11.45, -8.17, 4.91], ["Ta", -9.86, -6.5, 3.3], ["Ta", -8.22, -4.88, 1.68], ["Ta", -6.56, -3.27, 0.02], ["Ta", -11.42, -11.47, 8.19], ["Ta", -9.79, -9.83, 6.57], ["Ta", -8.2, -8.16, 4.91], ["Ta", -6.55, -6.52, 3.28], ["Ta", -4.93, -4.88, 1.63], ["Ta", -3.28, -3.26, 0.0], ["Ta", -1.63, -1.64, -1.63], ["Ta", -9.78, -13.1, 9.81], ["Ta", -8.16, -11.47, 8.19], ["Ta", -6.54, -9.81, 6.53], ["Ta", -4.92, -8.17, 4.9], ["Ta", -3.29, -6.54, 3.28], ["Ta", -1.65, -4.9, 1.64], ["Ta", 0.01, -3.29, 0.0], ["Ta", -1.64, -8.17, 4.9], ["Ta", -0.01, -6.54, 3.26], ["Ta", -13.0, -3.34, 3.3], ["Ta", -13.09, -6.58, 6.59], ["Ta", -11.48, -4.98, 4.99], ["Ta", -8.17, -4.91, 4.89], ["Ta", -6.56, -3.25, 3.25], ["Ta", -4.93, -1.63, 1.62], ["Ta", -14.66, -1.68, 4.91]]}, "run_times": ["relaxations with the learned potential PET-MAD, and not DFT, 4 runs (200 atoms): 31 to 104 s each on 4 vCPUs (AMD EPYC).", "PBEsol relaxation, in VASP, 5 runs (200 atoms): 259 to 2,365 s each on 32 vCPUs (AMD EPYC, Intel Xeon).", "r²SCAN single point with optical matrix elements, in VASP, 6 runs (200 atoms): 1,858 to 4,901 s each on 32 vCPUs (AMD EPYC, Intel Xeon).", "PBEsol single point with optical matrix elements, in VASP, 6 runs (200 atoms): 925 to 1,963 s each on 32 vCPUs (AMD EPYC, Intel Xeon).", "LDA single point with optical matrix elements, in VASP, 6 runs (200 atoms): 1,363 to 2,763 s each on 32 vCPUs (AMD EPYC, Intel Xeon)."]}